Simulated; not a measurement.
{"formula": "YSc2CBi", "space_group": "P4/mmm", "property": "plasma frequency and Fermi velocity", "method": {"name": "r²SCAN", "program": "The DFT code and BoltzTraP2 26.3.1", "known_error": "In our tests on 28 metals, its plasma frequencies missed the measured ones by 13% in the median and were mostly too high, most of all in the magnets Fe and FeSn, at 1.7 and 2.6 times the measured."}, "notes": ["BoltzTraP2 interpolated the bands from 196 irreducible k-points. The sums over the Fermi surface are at 300 K, without spin–orbit coupling. The plasma frequency is Drude's, unscreened. All electrons are taken to have one mean free path λ, which isn't calculated. Correlations that make electrons heavier are left out."], "structure": {"cell": {"a": 4.592, "c": 4.896}, "sites": [["Y", "1a", 0, 0, 0], ["Sc", "2e", 0, 0.5, 0.5], ["C", "1b", 0, 0, 0.5], ["Bi", "1c", 0.5, 0.5, 0]], "relaxed_in": "r²SCAN", "starting_structure": "a calculated one from the Alexandria database"}, "values": {"plasma_frequency_eV": 4.15, "rms_fermi_velocity_1e5_m_per_s": 4.52, "resistivity_times_mean_free_path_1e-16_ohm_m2": 13.4, "lowest_plasma_frequency_eV": 4.1, "highest_plasma_frequency_eV": 4.25, "resistivity_times_mean_free_path_along_best_axis_1e-16_ohm_m2": 12.6, "resistivity_times_mean_free_path_along_worst_axis_1e-16_ohm_m2": 13.9}, "ground_state": {"method": "r²SCAN", "program": "dft", "energy_above_hull_meV_per_atom": 100, "magnetic_order": "none"}, "notes_on_the_results": {"notes": ["The plasma frequency is 4.10 eV in the ab plane and 4.25 along c, with a root mean square of 4.15. On their own k-mesh, these sums have 0.67 states per eV and atom at the Fermi level.", "The resistivity times λ is 13.9 × 10⁻¹⁶ Ω m² in the ab plane and 12.6 along c, with a harmonic mean of 13.4."]}, "run_times": {"this_property": ["r²SCAN single point with band energies, 3 runs (5 atoms, 432 k-points): from 11 s (bands at 80 k-points) to 19 s (bands at 320 k-points) on 4 vCPUs (AMD EPYC), summing to 46 s.", "BoltzTraP2, band interpolation and Boltzmann transport, 2 runs (5 atoms, 5 bands): 5 s (80 irreducible k-points) and 5 s (196 irreducible k-points) on 4 vCPUs (AMD EPYC).", "Together these used 3.7 vCPU-minutes."]}}